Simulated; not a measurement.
{"formula": "NiPd3", "space_group": "Pm-3m", "property": "optical response and colour of a metal", "method": {"name": "r²SCAN", "program": "dft", "known_error": "In our tests on 21 metals, its reflectance near 633 nm missed the measured one by 4 percentage points in the median, but by 19 to 28 in copper, TiN and AuAl₂, and in an earlier test by 38 in VN."}, "notes": ["The spectrum is that of independent particles, without local fields or spin–orbit coupling. The free electrons' damping isn't calculated, but taken as 0.1 eV. The transitions between bands are smeared by 0.1 eV, and their lifetimes, which would smooth peaks and dips, are left out.", "A reflectance is a flat surface's at normal incidence, and the colour is that of its mirror reflection in daylight. They and ε are means over polarisations. The film is free-standing and has that mean ε, and the sunlight is AM1.5G. The sphere is far smaller than the wavelength, and a value for a range is a mean over photon energy.", "These are the figures of the magnetic order that is given, and can change much with that order. The plasma energy and colour can be far off if the moments are false.", "The lowest plasmon is taken as the first energy at which ε₁ rises through zero with an ε₂ under 2, or under 5 if that zero is sharp. The strongest peak of energy loss can lie far higher.", "The remaining notes are on the crystal's structure and ground state.", "r²SCAN can give a metal moments that are too large, or that the real one lacks, and can choose the wrong order."], "structure": {"cell": {"a": 3.826}, "sites": [["Ni", "1a", 0, 0, 0], ["Pd", "3c", 0, 0.5, 0.5]], "relaxed_in": "r²SCAN", "starting_structure": "a calculated one from the Alexandria database"}, "values": {"unscreened_plasma_energy_of_free_electrons_eV": 6.6, "lowest_plasmon_eV": 7.7, "interband_onset_eV": null, "reflectance_percent": {"450 nm": 63, "550 nm": 71, "633 nm": 75, "650 nm": 75}, "permittivity_at_633_nm": {"ε1": -19, "ε2": 19}, "interband_ε2": {"0.5 eV": 76, "0.75 eV": 45, "1 eV": 39, "1.25 eV": 35, "1.5 eV": 27, "2 eV": 17, "3 eV": 10, "5 eV": 4.7}, "plasmonic_quality_−ε1/ε2_at_633_nm": 1.0, "colour_CIELAB": {"L*": 87, "a*": 1, "b*": 6, "C*": 6}, "sunlight_absorbed_by_an_opaque_piece_percent": 25, "daylight_through_a_10_nm_film_percent": 24, "absorption_of_a_small_sphere_in_water_um2_per_um3": {"400 to 700 nm": 15, "700 to 1350 nm": 2.9}, "mean_interband_ε2_from_800_to_2500_nm": 41}, "ground_state": {"method": "r²SCAN", "program": "dft", "energy_above_hull_meV_per_atom": 51, "magnetic_order": "ferromagnetic"}, "notes_on_the_results": {"notes": ["With the transitions between bands, the lowest plasmon lies at 7.70 eV, where the mean ε₁ rises through zero and ε₂, with the free electrons' part, is 1.8.", "The mean ε₂ of the transitions between bands is already over 1 at 0.3 eV, the lowest energy that is looked at, so no onset is given. A clear window, in which it stays under 1 just above the plasmon, is looked for only where the plasmon lies under 5 eV.", "The absorption of a small sphere of it in water has no strong, clear peak between 0.5 and 5 eV, but rises to 105 μm² per μm³ by 5 eV. The sphere's plasmon needs ε₁ near −3.5 and a small ε₂.", "The remaining notes are on the crystal's structure and ground state.", "The crystal lies 51 meV per atom above another structure of this formula, one built by analogy with a form of NiPdPt₂, in space group P4/mmm."]}, "run_times": {"this_property": ["r²SCAN single point with independent-particle optics (4 atoms, 3,456 k-points, 77 bands, k·p interpolation between the k-points, spin-polarised): 96 s on 4 vCPUs (AMD EPYC)."]}}